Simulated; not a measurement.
{"material": "amorphous SiO₂/largely crystalline HfO₂ with an oxide layer of 75% Nb and 25% Mo", "family": "dipole layers between amorphous silica and largely crystalline hafnia", "design": {"dopant": "Mo", "codopant": "Nb", "share": 75}, "added_cations_1e14_per_cm2": {"Mo": 1.81, "Nb": 5.44}, "method": "Learned potentials made this structure. NEP89 quenched the two films, and PET-MAD relaxed them, and then, with every mass set to 25 u, melted the middle of the stack at 5000 K, held it at 3200 K for 4.5 ps, cooled it to 1400 K in 9 ps and then to 100 K, and relaxed it. r²SCAN at 500 eV (PAW, Γ point, dipole correction) then relaxed it for up to 12 steps, towards 0.12 eV/Å. Atoms tagged 0 stayed where the potentials put them, and those tagged 2 moved as one body. The undoped stacks' and crystalline oxides' values were calculated beforehand in the DFT code, with the same PAW files. A threshold shift is the vacuum step of a blank, which is the same stack with a layer of HfO₂, less this stack's.", "check_against_measurements": "This method missed its check: for six elements, differences between mean shifts were 0.32 V off, where 0.25 was allowed and predicting no change gives 0.44. That supports a large change's direction, and not its size. The other quantities are unchecked. No measured shift was compared for Mo. No measured shift was compared for Nb.", "limits": "There is no silicon channel, gate metal or fixed charge, and the layer was put at the interface by hand. The potentials have no explicit long-range electrostatics. PET-MAD's energies favour large dipoles more than r²SCAN's do, so it probably exaggerates differences between layers. The slab's free faces can set its gap. The melt's height is fixed by an assumed volume for each oxide, which the added thickness mostly repeats.", "note": "This is one small glass. Its step scatters from glass to glass by 0.6 to 1.2 V, depending on the layer, so only the mean of many is a prediction. A state's shares are as the DFT code divides it among the atoms, and another division would give other shares.", "zero_of_the_shifts": "The blank only adds HfO₂ to HfO₂, which should shift nothing, yet its vacuum step lies 0.26 ± 0.05 V from that of the stack with no layer, for an unknown cause. So the zero of these shifts is unsure by about that much, and those from the blank were mostly more negative than the measured ones. This layer's mean shift is negative from the blank and positive from the stack with no layer, so the calculation doesn't show which way it moves a threshold.", "threshold_shift_of_all_cells_V": {"mean": -0.178, "standard_error": 0.065, "cells": 124, "mean_from_the_stack_with_no_layer": 0.084}, "r2SCAN": {"vacuum_step_hafnia_less_silica_eV": -1.175, "slab_gap_eV": 2.517, "highest_filled_state_shares": {"Si": 0.0, "O": 0.95, "Hf": 0.05, "Nb": 0.0, "Mo": 0.0}, "lowest_empty_state_shares": {"Si": 0.0, "O": 0.36, "Hf": 0.02, "Nb": 0.12, "Mo": 0.5}, "threshold_shift_V": -0.907, "largest_force_left_eV_per_angstrom": 0.098, "dopants": {"Mo": {"effective_coordination_number": 4.07, "oxygen_bond_angstrom": 1.805, "share_of_its_oxygens_on_Si": 0.0, "share_of_its_oxygens_on_Hf": 0.56}, "Nb": {"effective_coordination_number": 4.81, "oxygen_bond_angstrom": 1.913, "share_of_its_oxygens_on_Si": 0.2, "share_of_its_oxygens_on_Hf": 0.7}}, "Si_O_Si_bridges": 45, "oxygens_on_one_Si": 6, "O_O_bonds": 0}, "structure_from_the_learned_potentials": {"cell_angstrom": [10.5, 10.5, 30.0], "elements": "Si Si Si O O Si O Si O O O O O Si O Si O Si O O O Si O O Si O O O O O Si Si Si O Si Si O Si O O O O Si O Si O O O O O Si Si O O O Si Si O O O Si O O Si O O O O O O O O Hf O O O Hf O O O O O O O O O O O Hf Hf O O O O Hf O Hf Hf Hf Hf Hf O O O O Hf O Hf O Hf Hf O O O O Hf O O Hf O Hf Hf Hf O O Hf Hf O Hf Hf O O O O Hf O O O O O O O O O Nb Nb Mo O O O O O O Nb O Nb O O O Nb O O Mo O O O Nb O O O O O O", "tags": "10000010011110101010001000001111110011000001101000111111111011110110100012221221221222211111122111212121121212221121112221122111221221211122122111111111111111111111111111111", "positions_angstrom": [[4.399, 6.521, 11.876], [4.351, 6.326, 8.802], [2.448, 8.462, 7.953], [2.838, 4.144, 6.113], [7.627, 9.33, 5.255], [5.653, 1.527, 7.702], [5.269, 0.638, 8.967], [7.677, 0.293, 5.949], [6.146, 0.677, 6.383], [10.324, 3.414, 10.17], [8.611, 7.164, 12.291], [3.904, 6.342, 10.348], [4.137, 9.583, 10.746], [7.079, 5.138, 6.055], [7.751, 9.527, 11.777], [1.261, 4.443, 6.362], [2.327, 3.943, 10.118], [0.442, 7.311, 6.303], [4.753, 3.348, 11.042], [1.574, 8.473, 6.569], [0.241, 3.421, 5.561], [9.214, 2.897, 5.878], [7.481, 4.716, 12.121], [8.537, 1.519, 5.219], [8.112, 7.9, 5.885], [5.745, 7.101, 8.643], [7.882, 7.853, 7.506], [10.353, 6.924, 7.754], [0.604, 1.05, 11.296], [0.578, 0.922, 13.877], [0.169, 7.362, 9.312], [9.1, 8.594, 11.663], [7.48, 6.237, 11.569], [0.516, 5.955, 10.061], [7.291, 6.694, 8.495], [4.309, 4.074, 6.791], [5.234, 9.768, 13.05], [6.762, 10.301, 12.824], [3.362, 9.729, 8.301], [4.557, 2.524, 7.104], [8.149, 4.062, 5.494], [8.451, 0.153, 7.367], [8.473, 1.536, 8.236], [9.591, 8.266, 10.139], [3.892, 0.093, 9.539], [7.405, 5.312, 7.647], [1.452, 8.348, 9.234], [3.285, 7.091, 7.867], [7.002, 2.208, 8.305], [9.685, 7.836, 5.451], [3.843, 9.339, 12.31], [9.877, 2.016, 10.827], [7.822, 6.325, 9.972], [4.019, 5.242, 12.777], [10.294, 2.509, 16.244], [0.888, 0.05, 12.546], [3.21, 2.789, 10.786], [9.045, 1.207, 9.703], [0.786, 5.251, 18.499], [4.376, 4.826, 8.226], [4.335, 3.66, 12.642], [5.998, 6.823, 11.861], [5.444, 3.267, 13.734], [0.897, 4.448, 9.576], [0.984, 4.418, 7.982], [3.036, 1.393, 9.996], [2.947, 2.762, 12.433], [9.368, 2.627, 7.476], [2.452, 8.235, 21.044], [7.318, 6.586, 5.321], [1.026, 5.926, 5.725], [5.529, 4.662, 5.866], [1.177, 9.851, 20.613], [3.724, 6.379, 22.959], [6.211, 1.133, 24.718], [3.724, 9.878, 22.961], [6.502, 2.896, 20.649], [6.254, 6.379, 22.761], [1.007, 6.375, 22.782], [2.385, 4.658, 20.824], [6.21, 4.63, 24.715], [3.412, 1.125, 24.779], [10.324, 1.024, 21.094], [8.651, 8.127, 24.781], [0.966, 4.626, 24.738], [6.211, 8.136, 24.711], [8.981, 2.872, 22.967], [5.176, 2.866, 19.216], [6.556, 9.854, 20.683], [3.91, 1.161, 19.369], [8.176, 0.998, 17.085], [10.473, 4.477, 21.133], [10.193, 8.464, 21.183], [6.253, 9.886, 22.757], [2.263, 6.376, 24.362], [9.577, 7.611, 17.446], [1.207, 6.34, 20.546], [0.931, 9.146, 17.381], [10.098, 1.124, 23.262], [9.048, 1.132, 19.407], [7.504, 9.877, 24.346], [3.049, 6.515, 19.322], [1.008, 9.877, 22.781], [4.475, 7.876, 17.626], [2.399, 0.984, 20.809], [2.263, 2.875, 24.361], [7.468, 7.144, 18.804], [10.096, 4.624, 23.264], [5.101, 7.976, 20.984], [7.504, 6.377, 24.348], [2.263, 9.876, 24.362], [8.98, 9.875, 22.965], [7.664, 8.105, 21.012], [1.749, 0.269, 16.49], [6.256, 2.875, 22.759], [1.322, 2.823, 20.668], [6.649, 1.339, 12.395], [7.927, 2.839, 18.881], [7.504, 2.873, 24.348], [3.411, 8.126, 24.778], [4.842, 4.629, 23.242], [3.863, 4.539, 19.39], [6.602, 6.343, 20.644], [1.008, 2.87, 22.779], [3.726, 2.878, 22.963], [9.286, 4.414, 19.403], [8.256, 3.093, 16.672], [8.155, 3.089, 14.605], [4.841, 8.13, 23.24], [4.844, 1.128, 23.242], [7.624, 1.156, 20.838], [0.967, 8.128, 24.739], [8.65, 4.623, 24.779], [7.507, 10.245, 14.299], [10.097, 8.126, 23.264], [5.141, 4.662, 21.106], [2.687, 2.82, 19.161], [9.918, 9.6, 15.969], [0.968, 1.128, 24.739], [8.654, 1.123, 24.78], [0.798, 7.956, 19.145], [8.981, 6.376, 22.969], [3.41, 4.628, 24.777], [5.528, 5.863, 18.901], [4.434, 2.956, 16.352], [9.177, 8.167, 19.503], [0.23, 6.18, 17.019], [9.55, 6.372, 19.991], [10.41, 2.703, 19.202], [6.993, 8.646, 16.699], [4.21, 1.417, 17.284], [1.56, 7.373, 16.606], [5.071, 9.837, 19.317], [8.139, 9.953, 16.042], [3.831, 4.374, 17.29], [3.726, 8.275, 19.587], [8.989, 2.401, 12.107], [2.598, 9.756, 18.877], [6.138, 6.073, 16.137], [7.404, 3.01, 12.985], [5.12, 1.157, 21.103], [3.634, 7.765, 12.561], [6.07, 7.09, 17.471], [8.907, 4.84, 17.437], [10.345, 9.292, 12.449], [0.148, 5.358, 15.554], [1.221, 1.696, 15.468], [10.404, 10.151, 18.868], [2.446, 10.084, 12.676], [6.293, 3.16, 16.411], [7.68, 4.621, 20.696], [2.789, 2.71, 15.224], [8.002, 9.774, 19.195]]}, "structure_after_r2SCAN": {"cell_angstrom": [10.5, 10.5, 30.0], "elements": "Si Si Si O O Si O Si O O O O O Si O Si O Si O O O Si O O Si O O O O O Si Si Si O Si Si O Si O O O O Si O Si O O O O O Si Si O O O Si Si O O O Si O O Si O O O O O O O O Hf O O O Hf O O O O O O O O O O O Hf Hf O O O O Hf O Hf Hf Hf Hf Hf O O O O Hf O Hf O Hf Hf O O O O Hf O O Hf O Hf Hf Hf O O Hf Hf O Hf Hf O O O O Hf O O O O O O O O O Nb Nb Mo O O O O O O Nb O Nb O O O Nb O O Mo O O O Nb O O O O O O", "tags": "10000010011110101010001000001111110011000001101000111111111011110110100012221221221222211111122111212121121212221121112221122111221221211122122111111111111111111111111111111", "positions_angstrom": [[4.427, 6.472, 11.876], [4.351, 6.326, 8.802], [2.448, 8.462, 7.953], [2.838, 4.144, 6.113], [7.627, 9.33, 5.255], [5.653, 1.527, 7.702], [5.281, 0.63, 8.962], [7.677, 0.293, 5.949], [6.146, 0.677, 6.383], [10.395, 3.356, 10.184], [8.643, 7.07, 12.293], [3.916, 6.311, 10.351], [4.191, 9.536, 10.731], [7.079, 5.138, 6.055], [7.802, 9.452, 11.82], [1.261, 4.443, 6.362], [2.377, 3.906, 10.096], [0.442, 7.311, 6.303], [4.79, 3.289, 11.061], [1.574, 8.473, 6.569], [0.241, 3.421, 5.561], [9.214, 2.897, 5.878], [7.471, 4.651, 12.114], [8.537, 1.519, 5.219], [8.112, 7.9, 5.885], [5.745, 7.101, 8.643], [7.882, 7.853, 7.506], [10.353, 6.924, 7.754], [0.596, 0.961, 11.301], [0.603, 0.779, 13.898], [0.192, 7.326, 9.314], [9.136, 8.505, 11.677], [7.493, 6.171, 11.562], [0.552, 5.921, 10.06], [7.291, 6.694, 8.495], [4.309, 4.074, 6.791], [5.266, 9.702, 13.052], [6.806, 10.216, 12.869], [3.362, 9.729, 8.301], [4.557, 2.524, 7.104], [8.149, 4.062, 5.494], [8.451, 0.153, 7.367], [8.473, 1.536, 8.236], [9.6, 8.208, 10.142], [3.919, 0.064, 9.545], [7.405, 5.312, 7.647], [1.464, 8.325, 9.239], [3.285, 7.091, 7.867], [7.002, 2.208, 8.305], [9.685, 7.836, 5.451], [3.884, 9.284, 12.293], [9.902, 1.97, 10.834], [7.824, 6.289, 9.965], [4.068, 5.193, 12.782], [10.331, 2.357, 16.251], [0.916, -0.044, 12.538], [3.24, 2.756, 10.797], [9.046, 1.201, 9.701], [0.861, 5.02, 18.54], [4.376, 4.826, 8.226], [4.364, 3.607, 12.66], [6.022, 6.782, 11.856], [5.458, 3.191, 13.758], [0.937, 4.412, 9.579], [0.984, 4.418, 7.982], [3.06, 1.35, 10.029], [2.959, 2.744, 12.436], [9.368, 2.627, 7.476], [2.511, 8.026, 21.071], [7.318, 6.586, 5.321], [1.026, 5.926, 5.725], [5.529, 4.662, 5.866], [1.22, 9.62, 20.643], [3.763, 6.161, 22.983], [6.25, 0.915, 24.742], [3.763, 9.661, 22.985], [6.542, 2.688, 20.675], [6.293, 6.162, 22.786], [1.046, 6.157, 22.807], [2.441, 4.439, 20.856], [6.249, 4.412, 24.74], [3.451, 0.907, 24.803], [10.365, 0.806, 21.118], [8.69, 7.909, 24.806], [1.005, 4.408, 24.763], [6.25, 7.918, 24.736], [9.02, 2.654, 22.991], [5.224, 2.649, 19.242], [6.594, 9.637, 20.712], [3.955, 0.954, 19.383], [8.239, 0.818, 17.111], [10.527, 4.258, 21.156], [10.226, 8.266, 21.215], [6.292, 9.668, 22.782], [2.302, 6.158, 24.386], [9.64, 7.405, 17.496], [1.267, 6.116, 20.573], [0.96, 8.939, 17.404], [10.137, 0.906, 23.286], [9.086, 0.918, 19.452], [7.543, 9.659, 24.37], [3.088, 6.298, 19.341], [1.047, 9.659, 22.805], [4.531, 7.645, 17.65], [2.442, 0.76, 20.809], [2.302, 2.657, 24.386], [7.52, 6.931, 18.842], [10.134, 4.406, 23.288], [5.142, 7.766, 20.996], [7.543, 6.159, 24.373], [2.302, 9.658, 24.387], [9.019, 9.657, 22.989], [7.709, 7.892, 21.057], [1.748, 0.086, 16.522], [6.294, 2.657, 22.783], [1.367, 2.604, 20.692], [6.705, 1.262, 12.466], [7.975, 2.633, 18.922], [7.542, 2.655, 24.372], [3.45, 7.908, 24.802], [4.881, 4.411, 23.267], [3.91, 4.33, 19.408], [6.649, 6.132, 20.676], [1.047, 2.652, 22.804], [3.765, 2.66, 22.987], [9.331, 4.203, 19.442], [8.308, 2.916, 16.7], [8.189, 3.042, 14.63], [4.88, 7.912, 23.264], [4.882, 0.911, 23.266], [7.661, 0.943, 20.874], [1.006, 7.91, 24.763], [8.689, 4.405, 24.804], [7.52, 10.114, 14.352], [10.136, 7.909, 23.288], [5.186, 4.444, 21.126], [2.734, 2.614, 19.191], [9.931, 9.375, 15.983], [1.006, 0.91, 24.763], [8.692, 0.905, 24.805], [0.843, 7.749, 19.196], [9.02, 6.158, 22.994], [3.449, 4.41, 24.801], [5.583, 5.643, 18.923], [4.49, 2.756, 16.339], [9.22, 7.954, 19.527], [0.299, 5.967, 17.073], [9.605, 6.159, 20.026], [10.456, 2.483, 19.231], [7.06, 8.429, 16.736], [4.238, 1.236, 17.292], [1.621, 7.168, 16.675], [5.113, 9.623, 19.33], [8.169, 9.768, 16.082], [3.888, 4.145, 17.305], [3.774, 8.063, 19.594], [9.028, 2.372, 12.119], [2.637, 9.518, 18.882], [6.226, 5.861, 16.163], [7.443, 2.954, 13.011], [5.162, 0.939, 21.116], [3.658, 7.716, 12.554], [6.134, 6.88, 17.497], [8.97, 4.65, 17.482], [10.406, 9.172, 12.449], [0.233, 5.156, 15.602], [1.257, 1.526, 15.497], [10.429, 9.919, 18.895], [2.488, 10.035, 12.643], [6.35, 2.95, 16.443], [7.726, 4.415, 20.728], [2.818, 2.518, 15.236], [8.033, 9.567, 19.226]]}, "run_times": ["melt and quench of 2 cells with the learned potential PET-MAD, 64 runs (173 atoms): 2,499 to 8,274 s each on 4 vCPUs (AMD EPYC, Intel Xeon).", "r²SCAN relaxation, 127 runs (173 atoms): 129 to 1,338 s each on 16 vCPUs (AMD EPYC, Intel Xeon).", "HSE06 single point, 4 runs (173 atoms): 445 to 1,099 s each on 16 vCPUs (AMD EPYC, Intel Xeon)."]}